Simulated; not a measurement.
{"formula": "Rb2SrTa2O7", "space_group": "I4/mmm", "property": "spin–orbit splittings at the band edges", "method": {"name": "r²SCAN with spin–orbit coupling", "program": "dft", "known_error": "In our tests on 11 semiconductors with no atom heavier than tellurium, r²SCAN's split-off energies were typically 5% under the measured ones (in Carrier and Wei, arXiv:cond-mat/0403409), while its gaps are usually too narrow, and its spin splittings have had only one test against measurement (Sakano et al., arXiv:1205.3005)."}, "notes": ["The bands, and so the gap, were made self-consistent with spin–orbit coupling, with no atom moved.", "The crystal has an inversion, which with time reversal keeps every level twofold, so no band's spins are split.", "Coordinates of k are in the reciprocal axes of the conventional cell.", "The remaining notes are on the crystal's structure and ground state.", "The gap in r²SCAN is typically 20 to 30% too narrow, by our tests."], "structure": {"cell": {"a": 3.999, "c": 22.572}, "sites": [["Rb", "4e", 0, 0, 0.193], ["Sr", "2a", 0, 0, 0], ["Ta", "4e", 0, 0, 0.4073], ["O", "2b", 0, 0, 0.5], ["O", "4e", 0, 0, 0.3251], ["O", "8g", 0, 0.5, 0.0843]], "relaxed_in": "r²SCAN", "starting_structure": "a calculated one, made by putting other elements into a structure from the Materials Project or the Crystallography Open Database and relaxing it with the learned potential PET-OMat"}, "values": {"r²SCAN_gap_without_the_coupling_eV": 2.61, "r²SCAN_gap_with_the_coupling_eV": 2.6, "valence_top_at": "near k = (0.5, 0.5, 0.08)", "conduction_bottom_at": "Γ", "valence_spin_splitting_meV": 0, "valence_spin_splitting_coefficient_α_eV_Å": 0, "conduction_spin_splitting_meV": 0, "conduction_spin_splitting_coefficient_α_eV_Å": 0}, "ground_state": {"method": "r²SCAN", "program": "dft", "energy_above_hull_meV_per_atom": 0, "magnetic_order": "none"}, "notes_on_the_results": {"notes": ["Without the coupling, neither edge is a threefold level that lies clear of the other bands, so no split-off energy is given."]}, "run_times": {"this_property": ["r²SCAN+SOC single point with band energies (12 atoms, 49 k-points, with a search for the band edges over many further k-points): 7 s on 16 vCPUs (AMD EPYC)."]}}